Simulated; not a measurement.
{"film": "amorphous Ga–Zn oxide (Ga:Zn = 1:5)", "defect": "two H in an oxygen vacancy", "series": "Pairs of H in oxygen vacancies in amorphous Ga–Zn oxide (Ga:Zn = 1:5), from site to site", "method": "Plane-wave PAW DFT in our DFT code, at the one k-point (¼, ¼, ¼) and at the film's own fixed lattice. r²SCAN found the structures, with the middle of a smooth cutoff at 330 eV in the searches and then at 540 eV. HSE06, DD-PBE0 and HISS are single points at those structures, at 510 eV. DD-PBE0 has 1/ε∞ = 0.288 of exact exchange, by the film's calculated ε∞, and HISS is a double range-separated hybrid. An even number of electrons was relaxed without spin, and then tested for a lower magnetic state in r²SCAN, but in the hybrids only at saddles with a narrow gap. \"HSE06, relaxed\" is no single point, but has each structure converged again in HSE06. At each charge DFT relaxed starting structures about the site, and for a full shell that stayed there a learned potential proposed more. The lowest form at the site was taken, which needn't be the lowest in the cell. Where hops were searched, it then settled, step by step, into any lower minimum that it reaches with its electrons kept, either over less than 0.2 eV or, if that minimum is no hop away, by a way no higher than its lowest hop. Values are for the settled form unless they say otherwise. At charge 0 only forms with both H on metals were searched, and others may lie lower. At +2, which was searched less widely, the pair is H₂, or one H on metal with a hydroxyl near it. A formation energy has the Fermi level at the conduction edge, counts O from ½O₂ and H from ½H₂ at rest, and has Kumagai and Oba's correction for a charge's images. A level (q/q′) is the Fermi level at which those charges tie. Levels are counted from the same method's conduction edge in the perfect cell, with its atoms at rest, so a negative one is in the gap and a positive one in the band. That edge is at Γ, from a 2×2×2 mesh. Electrons that spread over more than a quarter of the atoms are the band's, and give no value. Atoms' shares and charges, lengths and harmonic wavenumbers are r²SCAN's. A free energy adds the ideal gas and three modes for each atom that comes or goes, and no other change in the film's vibrations or edges. To see whether the glass itself had relaxed, each full shell's form was undone, with any missing O put back in the best of up to 25 holes. A form one hop away wasn't, and may include such a gain. It's the end of one of the lowest few hops, and others may end lower. In, Ga and Zn count as bonded to O within 2.65, 2.35 and 2.5 Å, and to H within 2.45, 2.2 and 2.25. A bond to O is broken or made if it passes that by 0.15 Å on both sides. Coordinates are in Å from the O, the vacant site, the H or the middle of two H.", "film's_making": "The film is modelled by 7 cubic, periodic and stoichiometric cells of 150 atoms, with no surface and no hydrogen of their own. A learned potential cooled each from a melt, at 30 K/ps from 1,900 to 700 K, at no pressure. Most compositions were cooled more slowly, but those like this one then tend to crystallise. 1 more of this film's cells was dropped for beginning to crystallise. r²SCAN relaxed the cells to zero pressure, though a cube keeps a shear stress of about 1 GPa, and aged them: it put a vacancy (neutral, and +2) or a proton at each O, or a hydride beside each metal atom, relaxed, undid that and relaxed again, and kept any form that was over 0.04 eV lower with no O–O or metal–metal bond. A wider search can still find lower ones. A sputtered or ALD film isn't made so, and its structure may differ.", "known_errors": "At 34 sites r²SCAN's search was repeated with twice the effort and another seed. Of their 60 forms, 49 kept their energy within 0.05 eV. Seven came out lower, by up to 0.4 eV (about 30% of r²SCAN's gap), and four higher, by up to 0.75. Forms in five compositions were relaxed again in cells eight times as large, in r²SCAN at the lower cutoff and with no new search. Some bare vacancies then gave their electrons to the band, and fell by 0.4 to 1.5 eV (30% of r²SCAN's gap or more), so the small cell can hold forms that a film wouldn't. They were all three neutral ones whose filled level lay within 0.3 eV of the conduction edge, three of 13 from there to 0.7, and seven of nine at +1 within 0.6, but none of 13 deeper forms. With electrons kept at the defect, 39 levels moved by 0.05 eV (root mean square; 4% of that gap), and 81 formation energies by 0.06, but 20 others, in which more than five atoms move over 0.5 Å, by 0.18 (15%). At the same structures, 16 r²SCAN levels differed in VASP by 0.04 eV, and 40 formation energies by 0.07 (root mean squares; 3 and 5% of the gap). From each method's conduction edge, 29 levels lay on average 0.57 eV higher in r²SCAN than in the RPA with G₀W₀'s edge, and 0.40 higher in HSE06 (19 and 14% of G₀W₀'s gap). DD-PBE0's and HISS's differed from the RPA's by 2 and 5% of it (root mean squares), though their gaps are 17% wider.", "lab_check": "We found no measured thermodynamic level or formation energy of this defect in an amorphous film, so those and their trends with composition are unchecked. HSE06's gap of amorphous InGaZnO₄ is 21% under measured ones, and DD-PBE0's and HISS's are 8 to 9% over.", "cell": {"atoms": "Ga12 Zn60 O78", "side_Å": 12.24, "film's_density_g/cm³": 5.27}, "site": "cell 6, site 100 (GaZn3), an O that was chosen at random, apart from its cell's others", "that_O_in_the_perfect_film": {"its_metals_(and_how_many_O_each_has)": "Ga at 1.82 Å (4 O), Zn at 1.94 Å (4 O), Zn at 2.07 Å (5 O), Zn at 2.11 Å (4 O)", "Bader_charge_e": -1.3, "electron's_potential_energy_over_the_mean_at_O_eV": -0.0}, "cell's_gap_eV": {"r²SCAN": 1.38, "HSE06": 2.57, "DD-PBE0": 3.63, "HISS": 3.46, "HSE06, relaxed": 2.59}, "calculated_static_permittivity_in_the_correction": 11.1, "charges": [{"charge": "+2", "starting_structures": "31, of which 3 went to another place or bonding", "hydrogen_is": "one H on metal and a hydroxyl", "hydrogen": [{"nearest_O_Å": 2.532, "its_metals": "Ga at 1.64 Å (3 O), Zn at 1.73 Å (3 O)", "other_H_Å": 4.902, "Bader_charge_e": -0.45}, {"nearest_O_Å": 0.975, "next_O_Å": 2.2, "between_those_O_Å": 3.17, "nearest_O's_metals": "Zn at 1.94 Å (4 O), Zn at 2.02 Å (4 O), Zn at 2.12 Å (4 O)", "other_H_Å": 4.902, "Bader_charge_e": 0.59}], "from_the_chosen_site_Å": 2.04, "film's_change": {"furthest_move": "Zn by 1.08 Å", "move_over_0.5_Å": "1 Zn, 2 O and 1 Ga", "bonds_broken": "1 Ga–O and 1 Zn–O", "bonds_made": "3 Zn–O"}, "H's_wavenumbers_cm⁻¹": [3564, 1681, 1050, 954, 787, 522], "formation_energy_eV": {"r²SCAN": 2.36, "HSE06": 2.72, "DD-PBE0": 3.63, "HISS": 3.63, "HSE06, relaxed": 2.74}, "of_which_the_images'_correction_in_r²SCAN_eV": 0.46, "to_add_for_a_free_energy_eV": {"for its H, against 0.05 bar of H₂": {"100 °C": 0.76}, "note": "Those two gases can't be in equilibrium together. In H₂, water sets a far lower potential for O, which wasn't calculated."}}, {"charge": "+1", "starting_structures": "2, of which 2 gave electrons to the conduction band", "no_form": "r²SCAN found none here, and the hybrids weren't tried."}, {"charge": "0", "starting_structures": "39", "hydrogen_is": "two H on metals", "hydrogen": [{"nearest_O_Å": 2.799, "its_metals": "Ga at 1.65 Å (3 O), Zn at 1.71 Å (3 O)", "other_H_Å": 2.63, "Bader_charge_e": -0.44}, {"nearest_O_Å": 2.876, "its_metals": "Zn at 1.70 Å (3 O), Zn at 1.71 Å (3 O)", "other_H_Å": 2.63, "Bader_charge_e": -0.43}], "from_the_chosen_site_Å": 1.07, "film's_change": {"furthest_move": "Zn by 2.12 Å", "move_over_0.5_Å": "8 Zn, 4 O and 1 Ga", "bonds_broken": "1 Ga–O and 12 Zn–O", "bonds_made": "11 Zn–O"}, "atoms_within_3.5_Å_xyz": "H -1.00 -0.41 0.75; H 1.00 0.41 -0.75; Zn 1.85 0.42 0.73; Zn -0.95 0.89 1.87; Zn 1.24 -0.91 -1.80; Ga -2.46 -0.96 0.24; O 0.88 0.91 2.35; Zn 0.90 -2.66 0.58; O 2.30 -1.41 1.09; O -0.94 2.13 -2.13; O -1.35 2.70 1.11; O -0.30 -0.78 -3.11; O 1.17 -2.77 -1.34; O -2.36 -2.12 -1.15", "H's_wavenumbers_cm⁻¹": [1652, 1400, 1071, 1062, 598, 538], "formation_energy_eV": {"r²SCAN": 3.03, "HSE06": 2.96, "DD-PBE0": 2.94, "HISS": 2.93, "HSE06, relaxed": 2.95}, "to_add_for_a_free_energy_eV": {"note": "Those two gases can't be in equilibrium together. In H₂, water sets a far lower potential for O, which wasn't calculated."}}], "level_(+2/0)_from_the_conduction_edge_eV": {"r²SCAN": 0.33, "HSE06": 0.12, "DD-PBE0": -0.35, "HISS": -0.35, "HSE06, relaxed": 0.11}, "stable_charge_at_the_conduction_edge,_before_any_hop": {"r²SCAN": "+2", "HSE06": "+2", "DD-PBE0": "0", "HISS": "0", "HSE06, relaxed": "+2"}, "those_methods_agree_on_it": false, "formation_energy_of_this_site's_vacancy_with_no_H,_before_any_settling_elsewhere,_by_charge_eV": {"+2": {"r²SCAN": 3.67, "HSE06": 4.12, "DD-PBE0": 5.08, "HISS": 5.2, "HSE06, relaxed": 4.13}, "0": {"r²SCAN": 3.42, "HSE06": 3.25, "DD-PBE0": 3.34, "HISS": 3.71, "HSE06, relaxed": 3.24}}, "energy_of_filling_it_from_H₂,_for_each_H,_with_electrons_at_the_conduction_edge_eV": {"from charge 0 to 0": {"r²SCAN": -0.2, "HSE06": -0.14, "DD-PBE0": -0.2, "HISS": -0.39, "HSE06, relaxed": -0.15}, "from charge +2 to 0": {"r²SCAN": -0.32, "HSE06": -0.58, "DD-PBE0": -1.07, "HISS": -1.13, "HSE06, relaxed": -0.59}}, "note_on_the_runs": "A run of rough relaxations has up to four, with the time of all and the steps of the longest.", "run_times": ["rough r²SCAN relaxations of a search, in our DFT code, 43 runs (150 to 151 atoms): 53 to 2,159 s each on 4 vCPUs (AMD EPYC, Intel Xeon).", "relaxations with a learned potential, and not DFT, 2 runs (151 atoms): 4 to 11 s each on one shared H100.", "r²SCAN relaxation and single point, in our DFT code, 4 runs (150 to 151 atoms): 180 to 641 s each on 8 vCPUs (AMD EPYC, Intel Xeon).", "single points in HSE06, DD-PBE0, HISS, with the search for lower states, in our DFT code, 3 runs (150 to 151 atoms): 43 to 67 s each on one H100.", "HSE06 relaxation and single point, in our DFT code, 3 runs (150 to 151 atoms): 18 to 21 s each on one H100.", "r²SCAN force constants by finite differences, in our DFT code, 3 runs (150 to 151 atoms): 183 to 709 s each on 8 vCPUs (AMD EPYC, Intel Xeon).", "the molecule O₂ in each method, in our DFT code (2 atoms): 270 s on 8 vCPUs (AMD EPYC).", "the molecule H₂ in each method, in our DFT code (2 atoms): 46 s on one H200.", "single points in r²SCAN, HSE06, DD-PBE0, HISS, with the search for lower states, in our DFT code (150 atoms): 99 s on one H100.", "single points in HSE06, with the search for lower states, in our DFT code (150 atoms): 33 s on one H100."]}